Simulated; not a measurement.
{"formula": "RbMnAuS2", "space_group": "Cmme", "property": "Bader charges", "method": {"name": "r²SCAN+rVV10, with Bader's analysis of the density", "program": "our DFT code", "known_error": "In our tests on over 100 crystals, our DFT code's and VASP's mean charges of an element differed by 0.01 e in the median, and by about 0.3 e at most, in perchlorates, where our DFT code's match a calculation with all the electrons."}, "notes": ["A Bader charge is not an oxidation state: in a salt it's usually smaller, and in an alloy it also counts how the atoms share the space.", "Our own script averages the atoms' charges, and gives any maximum of the density on a bond between two like atoms of a non-metal or metalloid to those atoms.", "The values leave out spin–orbit coupling.", "The remaining notes are on the crystal's structure and ground state.", "Without a U, the gap in r²SCAN+rVV10 of a compound with moments on an open d shell can be several times too narrow.", "With spin–orbit coupling a gap in r²SCAN+rVV10 is usually too narrow, so it needn't be nearer the real one than the gap without.", "r²SCAN+rVV10 can choose the wrong magnetic order, or give one to a crystal that really has none."], "values": {"mean_charges_e": {"Rb": 0.83, "Mn": 1.15, "Au": 0.0, "S": -0.99}, "mean_basin_volumes_Å3": {"Rb": 27.1, "Mn": 12.5, "Au": 24.3, "S": 27.8}}, "structure": {"cell": {"a": 5.992, "b": 13.519, "c": 5.902}, "sites": [["Rb", "4g", 0, 0.25, 0.2747], ["Mn", "4a", 0.25, 0, 0], ["Au", "4d", 0, 0, 0.5], ["S", "8m", 0, 0.1109, 0.8016]], "relaxed_in": "r²SCAN+rVV10", "starting_structure": "a calculated one from the Alexandria database"}, "ground_state": {"method": "r²SCAN+rVV10", "program": "our DFT code", "energy_above_hull_meV_per_atom": 0, "magnetic_order": "antiferromagnetic"}, "notes_on_the_results": {"notes": ["The remaining notes are on the crystal's structure and ground state.", "The crystal's relaxation began in space group P2/c with 10 atoms in the primitive cell, and ended within 0.03 Å of the higher symmetry of space group Cmme."]}, "run_times": {"this_property": ["Our DFT code, r²SCAN+rVV10 single point with Bader charges (20 atoms, 80 k-points, spin-polarised): 61 s on 16 vCPUs (Intel Xeon)."]}}